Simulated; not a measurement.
{"formula": "Na4FeAl3O8", "space_group": "P1", "property": "effective masses", "method": {"name": "r²SCAN+U without spin–orbit coupling or phonons, as the bare bands' conductivity masses, averaged over each edge's carriers at 300 K", "program": "The DFT code and BoltzTraP2 26.3.1"}, "notes": ["A carrier's mass is the harmonic mean over directions.", "The distance to the next band is the least at one k-point, among the states within 0.1 eV of the edge.", "A density-of-states mass is that of one band with both spins which would hold as many carriers.", "The moments are held in their order, which a real crystal may have lost at 300 K. Another order, even of nearly the same energy, can halve or double a heavy mass.", "Values are capped at 50 mₑ. A heavier mass is only rough, and the interpolation's noise can make it far too light.", "These masses can depend strongly on the U, and with the same U two codes differed by a quarter in one of our tests. Real carriers in such a crystal may hop as small polarons, which are left out.", "Coordinates of k are in the reciprocal axes of the conventional cell.", "The remaining notes are on the crystal's structure and ground state.", "In our tests on oxides, the gap in r²SCAN with a U missed measured ones by 0.5 eV on average, and was about as often too wide as too narrow.", "r²SCAN+U can choose the wrong magnetic order, or give one to a crystal that really has none."], "caution": "Some of these results are doubtful; see the notes after them.", "values": {"electron_mass_mₑ": "over 50", "electron_masses_by_direction_mₑ": {"at 3° from [1−10]": 37, "at 17° from the normal to the ab plane": "over 50", "at 17° from [110]": "over 50"}, "electron_density_of_states_mass_mₑ": 16, "effective_density_of_conduction_states_at_300_K_per_cm3": 1.5e+21, "conduction_bottom_at": "zone-boundary point k = (0.5, 0.5, 0)", "distance_to_the_next_conduction_band_of_its_spin_eV": 0.01, "distance_to_the_conduction_bottom_of_the_other_spin_eV": 0.33, "hole_mass_mₑ": 17, "hole_masses_by_direction_mₑ": {"at 12° from [1−10]": 12, "at 12° from [110]": 14, "at 11° from the normal to the ab plane": "over 50"}, "hole_density_of_states_mass_mₑ": 13, "effective_density_of_valence_states_at_300_K_per_cm3": 1.1e+21, "valence_top_at": "near k = (0.42, −0.44, 0.27)", "distance_to_the_next_valence_band_of_its_spin_eV": 0.01, "distance_to_the_valence_top_of_the_other_spin_eV": 0.38}, "structure": {"cell": {"a": 5.24, "b": 5.463, "c": 7.051, "alpha": 90.03, "beta": 89.93, "gamma": 89.9}, "sites": [["Na", "1a", 0, 0, 0], ["Na", "1a", 0.0024, 0.4913, 0.2608], ["Na", "1a", 0.4939, 0.8528, 0.7612], ["Na", "1a", 0.4982, 0.3593, 0.512], ["Fe", "1a", 0.4816, 0.864, 0.257], ["Al", "1a", 0.4845, 0.3646, 1.0049], ["Al", "1a", 0.9796, 0.9923, 0.5136], ["Al", "1a", 0.9846, 0.4918, 0.7572], ["O", "1a", 0.0554, 0.3024, 0.5598], ["O", "1a", 0.0585, 0.8014, 0.7073], ["O", "1a", 0.1285, 0.8968, 0.3017], ["O", "1a", 0.1555, 0.3978, 0.9593], ["O", "1a", 0.5575, 0.0519, 0.0404], ["O", "1a", 0.5562, 0.5297, 0.2143], ["O", "1a", 0.6474, 0.9696, 0.4767], ["O", "1a", 0.6558, 0.4687, 0.8066]], "relaxed_in": "r²SCAN+U (U = 2.5 eV on Fe)", "starting_structure": "a calculated one from the Materials Project"}, "ground_state": {"method": "r²SCAN+U", "program": "dft", "energy_above_hull_meV_per_atom": 15, "magnetic_order": "ferromagnetic", "kind_of_order_is_decided_in_this_method": false}, "notes_on_the_results": {"notes": ["Electrons, whose edge lies at the zone-boundary point k = (0.5, 0.5, 0): 36.7 mₑ at 3° from [1−10], 92 at 17° from the normal to the ab plane and 100 at 17° from [110], with a harmonic mean of 63. Their density-of-states mass, that of one band with both spins which would hold as many carriers as all their valleys do, is 15.6 mₑ. At the edge's own wavevector, the next band of its spin lies 0.05 eV higher. Among the states within 0.1 eV of the edge, that vertical distance falls to about 0.01 eV. The other spin's edge lies about 0.33 eV higher.", "Holes, whose edge lies at a point near k = (0.42, −0.44, 0.27): 11.8 mₑ at 12° from [1−10], 13.7 at 12° from [110] and 54 at 11° from the normal to the ab plane, with a harmonic mean of 17.0. Their density-of-states mass, that of one band with both spins which would hold as many carriers as all their valleys do, is 12.6 mₑ. At the edge's own wavevector, the next band of its spin lies 0.09 eV lower. Among the states within 0.1 eV of the edge, that vertical distance falls to about 0.01 eV. The other spin's edge lies about 0.38 eV lower.", "HSE06 puts the valence top at zone-boundary point k = (0.5, 0.5, 0), so the holes' masses may differ from these.", "The remaining notes are on the crystal's structure and ground state.", "The magnetic order is undecided, since the lowest states are too close to rank with confidence."], "on_the_method": {"known_error": "We have no test on magnets or on bands as narrow as its electrons' and holes', whose masses depend strongly on the functional and the U, and whose real carriers often hop as small polarons."}}, "run_times": {"this_property": ["r²SCAN+U single point with band energies, 6 runs (16 atoms, 200 k-points, spin-polarised): from 28 s (bands at 290 k-points) to 1.9 min (bands at 320 k-points) on 16 vCPUs, summing to 4.6 min.", "BoltzTraP2, band interpolation and Boltzmann transport (16 atoms, 11 bands, 383 irreducible k-points): 9 s on 4 vCPUs (AMD EPYC).", "Together these used 74 vCPU-minutes."]}}